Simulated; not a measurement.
{"formula": "Zn3TeS2", "space_group": "Cc", "property": "dielectric response", "method": {"name": "r²SCAN perturbation theory, at 0 K", "program": "our DFT code", "known_error": "In our tests against measurements, in r²SCAN, electronic permittivities of main-group and closed-shell compounds were typically 4% too high (65 crystals), and static ones under 20 were 4% off (85, mostly measured at room temperature)."}, "notes": ["The indices and the reflectance, at normal incidence, hold well below the gap and above the vibrations, and the polarisability is by Clausius and Mossotti's relation. A single permittivity is a mean over directions, and the single index and the reflectance follow from the mean electronic permittivity. The principal indices are listed lowest first, and the birefringence is their spread.", "Tensors have x along a and y in the plane of a and b, and a Born tensor is that of the atom at its site's listed position, with a row for each direction of the field. An element's sites are numbered in the structure's order.", "The listed frequencies are harmonic, at Γ and transverse, with each degenerate set given once. Stability away from Γ wasn't calculated.", "The static permittivity is for a cell that keeps its shape, so it leaves out any part from a piezoelectric strain.", "The values leave out spin–orbit coupling.", "The remaining notes are on the crystal's structure and ground state.", "The gap in r²SCAN is typically 20 to 30% too narrow, by our tests."], "caution": "Some of these results are doubtful; see the notes after them.", "structure": {"cell": {"a": 6.892, "b": 11.947, "c": 6.883, "beta": 109.35}, "sites": [["Zn", "4a", 0, 0.0813, 0], ["Zn", "4a", 0.0364, 0.2355, 0.5024], ["Zn", "4a", 0.0448, 0.3992, 0.0326], ["Te", "4a", 0.4021, 0.0859, 0.1348], ["S", "4a", 0.4005, 0.2568, 0.6369], ["S", "4a", 0.4021, 0.4171, 0.1359]], "relaxed_in": "r²SCAN", "starting_structure": "a calculated one from the Alexandria database"}, "values": {"static_permittivity": 9.62, "electronic_permittivity": 6.35, "ionic_permittivity": 3.27, "refractive_index": 2.52, "principal_refractive_indices": [2.511, 2.517, 2.528], "birefringence": 0.017, "reflectance_below_the_gap": 0.186, "electronic_polarisability_Å3_per_formula_unit": 20.4, "static_permittivity_tensor": [[9.62, 0, 0.02], [0, 9.58, 0], [0.02, 0, 9.65]], "electronic_permittivity_tensor": [[6.34, 0, -0.04], [0, 6.34, 0], [-0.04, 0, 6.36]], "born_charges_e": [{"site": "Zn1", "mean": 2.07, "tensor": [[2.12, 0.03, 0.04], [-0.01, 2.05, -0.01], [0, 0.01, 2.05]]}, {"site": "Zn2", "mean": 2.08, "tensor": [[2.07, -0.01, 0.02], [-0.07, 2.12, -0.03], [0.01, 0.1, 2.07]]}, {"site": "Zn3", "mean": 1.97, "tensor": [[1.94, -0.01, -0.02], [-0.04, 2.0, -0.03], [0.03, 0.02, 1.97]]}, {"site": "Te", "mean": -1.58, "tensor": [[-1.54, -0.02, -0.04], [-0.02, -1.62, 0.01], [-0.05, -0.03, -1.58]]}, {"site": "S1", "mean": -2.27, "tensor": [[-2.25, -0.1, -0.02], [0.02, -2.32, 0.09], [-0.01, -0.07, -2.26]]}, {"site": "S2", "mean": -2.27, "tensor": [[-2.34, -0.08, 0.02], [0.04, -2.22, 0.01], [0.02, -0.04, -2.25]]}], "infrared_active_frequencies_cm-1": [58, 59, 72, 77, 85, 86, 100, 103, 104, 109, 165, 165, 169, 176, 178, 180, 182, 186, 190, 191, 198, 258, 268, 270, 278, 280, 284, 288, 296, 303, 304, 311, 314], "permittivity_that_each_adds": [0.0, 0.0, 0.0, 0.01, 0.0, 0.0, 0.0, 0.0, 0.0, 0.0, 0.03, 0.08, 0.02, 0.01, 0.06, 0.11, 0.2, 0.28, 0.15, 0.14, 0.0, 0.7, 0.4, 0.44, 0.23, 0.0, 0.22, 0.0, 0.02, 0.02, 0.02, 0.07, 0.03], "other_optical_frequencies_cm-1": [], "highest_polar_longitudinal_frequency_cm-1": 330}, "ground_state": {"method": "r²SCAN", "program": "our DFT code", "energy_above_hull_meV_per_atom": 42, "magnetic_order": "none"}, "repeats": [{"of": "the dielectric response", "report": ["VASP calculated the response to a field from finite fields, and the vibrations at Γ from displacements in r²SCAN, for the crystal as our DFT code relaxed it.", "Electronic permittivity ε∞, with the ions held: 6.24 along b, and from 6.23 to 6.30 in the plane of a and c, with a mean of 6.26. Well below the gap and above the vibrations, the mean gives a refractive index of 2.502, and the birefringence is 0.015.", "Born charges in e, as means over directions: Zn1 +2.07, Zn2 +2.09, Zn3 +1.97, Te −1.58, S1 −2.28, S2 −2.27.", "Static permittivity, with the ions free and the cell held: 9.48 along b, and from 9.51 to 9.58 in the plane of a and c, with a mean of 9.52. Of the 3.26 that the ions add to the mean, 0.70 comes from the vibration at 259 cm⁻¹ (kinetic energy 76% S and 23% Zn), 0.45 from that at 271 cm⁻¹ (78% S and 22% Zn) and 0.38 from that at 268 cm⁻¹ (86% S and 14% Zn). The lowest vibration that adds 0.1 or more is at 181 cm⁻¹ (63% Zn and 37% Te), and adds 0.11. The polar vibrations' mean frequency, weighted by what each adds and taken over inverse squares, is 230 cm⁻¹.", "Optical vibrations at Γ, without the longitudinal shift, run from 58 to 315 cm⁻¹, and number 33. The lowest one's kinetic energy is 51% Zn and 40% Te, and the highest one's 87% S and 12% Zn. With the field that a long polar wave brings, the highest frequency in any direction is 331 cm⁻¹, and that vibration's kinetic energy is 76% S and 24% Zn.", "VASP's response to a field is on a fixed k-mesh, and unlike our DFT code's has no test of its own error. We set its finite fields up to 2.5 times as strong as those from which VASP warns of tunnelling."]}], "notes_on_the_results": {"notes": ["The k-mesh may be coarse for the vibrations. It wasn't refined further, since a small error in their forces would change the static permittivity by under 4%.", "Of the 3.27 that the ions add to the mean permittivity, 0.70 comes from the vibration at 258 cm⁻¹ (kinetic energy 76% S and 23% Zn), 0.44 from that at 270 cm⁻¹ (78% S and 22% Zn) and 0.40 from that at 268 cm⁻¹ (85% S and 14% Zn). The lowest vibration that adds 0.1 or more is at 180 cm⁻¹ (63% Zn and 37% Te), and adds 0.11. The polar vibrations' mean frequency, weighted by what each adds and taken over inverse squares, is 230 cm⁻¹.", "The lowest optical vibration's kinetic energy is 51% Zn and 40% Te, and the highest one's 87% S and 13% Zn."]}, "run_times": {"this_property": ["Our DFT code, r²SCAN DFPT Γ-point phonons, permittivity and Born charges with their ground state (12 atoms, 4×4×4 k-mesh, further k-points of its own for the field's response): 1.8 min on 16 vCPUs (AMD EPYC)."]}}